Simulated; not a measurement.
{"formula": "La4Si2O7Se3", "space_group": "I4_1/amd", "property": "large polarons", "method": {"name": "r²SCAN, by Fröhlich's model and Feynman's solution of it, from the band masses, the Born charges and the vibrations at Γ", "program": "dft", "known_error": "In our tests on six simple semiconductors and halides, the electrons' coupling lay within 20% of the value that follows from measurements in five (listed by Devreese, arXiv:cond-mat/0004497) and was half of it in CuCl (whose measured phonon we took from memory), and holes, edges of d or f bands and compounds of Pb, Bi or Po weren't tested."}, "notes": ["Spin–orbit coupling is left out. Where an edge is made of the levels of Se, other than s levels, it can change that carrier's mass severalfold, and the other values change with the mass.", "Masses are in electron masses, at the polar phonons' energy from each band edge, and α is the Fröhlich coupling. The model leaves out short-range forces, which can trap a carrier whatever its α.", "Here k is in the reciprocal vectors of the cell that is given.", "The remaining notes are on the crystal's structure and ground state.", "The gap in r²SCAN is typically 20 to 30% too narrow, by our tests."], "values": {"electron_frohlich_coupling": null, "electron_polaron_binding_meV": null, "electron_polaron_mass_m_e": null, "hole_frohlich_coupling": 2.99, "hole_polaron_binding_meV": 118, "hole_polaron_mass_m_e": 2.4, "mean_longitudinal_polar_phonon_meV": 38}, "structure": {"origin_choice": 2, "cell": {"a": 12.307, "c": 14.75}, "sites": [["La", "16g", 0.1719, 0.4219, 0.875], ["La", "16h", 0, 0.0094, 0.3343], ["Si", "16h", 0, 0.1266, 0.0944], ["O", "8e", 0, 0.25, 0.1376], ["O", "16h", 0, 0.0274, 0.1698], ["O", "32i", 0.1155, 0.1098, 0.0421], ["Se", "4a", 0, 0.75, 0.125], ["Se", "4b", 0, 0.25, 0.375], ["Se", "16f", 0.3529, 0, 0]], "relaxed_in": "r²SCAN", "starting_structure": "a calculated one from the Materials Project"}, "ground_state": {"method": "r²SCAN", "program": "dft", "energy_above_hull_meV_per_atom": 0, "magnetic_order": "none"}, "notes_on_the_results": {"notes": ["ε∞ is 5.16 and ε₀ is 17.9, and 1/ε∞ − 1/ε₀, as a mean over directions, is 0.138. The longitudinal polar modes that screen most lie between 18 and 105 meV. One mean stands for them only roughly.", "Electrons, at a point near k = (0.33, 0.33, 0): the conductivity mass is 3.1, and α uses ⟨√m⟩² = 3.8. Summed over the polar modes, α is 5.34, and with a mean phonon of 38 meV the length √(ħ/2mω) is 5.1 Å. The polaron is bound by 220 meV, and its mass is 72. With the band's anisotropy, the coupling adds to the polaron's mass, to first order, as α = 8.69 would in a round band. By direction and band, the masses run from about 1.5 to 36 or more, so one mass stands for them only roughly. The polaron's mass is unsure, since at so strong a coupling it rises steeply with any error in α, and the carrier may trap itself. None of these numbers for the electrons counts as a value, since in some directions their band turns back short of the energy at which its mass is fitted, so that the fitted masses jump from one direction to the next.", "Holes, at Γ: the conductivity mass is 1.3, and α uses ⟨√m⟩² = 1.2. Summed over the polar modes, α is 2.99, and with a mean phonon of 38 meV the length √(ħ/2mω) is 9.2 Å. The polaron is bound by 118 meV, and its mass is 2.4.", "Each band within 0.12 eV of an edge is calculated out to 0.4 Å⁻¹ from it, and interpolated smoothly between the calculated directions. The conductivity mass is from the carriers' mean squared speed in those bands, by Boltzmann's weights. Their kT is set to two fifths of the phonons' energy, so that a parabolic band's current would be carried at that energy.", "For the coupling and the range of masses, a band is taken as a parabola in each direction, which understates α and the polaron's mass where it flattens further out. Where it doesn't reach the phonons' energy, the parabola is fitted where it comes nearest to that, and is rough. In the coupling, a split-off band counts by its Boltzmann factor at 300 K, or is left out if it's over 0.04 eV away and flat in some direction. A polaron's mass is the conductivity mass times the factor that Feynman's whole solution gives for the ellipsoid that best fits its band."]}, "run_times": {"this_property": ["r²SCAN DFPT Γ-point phonons, permittivity and Born charges with their ground state (64 atoms, 16 k-points, further k-points of its own for the field's response): 5.2 min on 16 vCPUs (AMD EPYC).", "r²SCAN single point with band energies, 2 runs (64 atoms, 2×2×2 k-mesh): 72 s (bands at 49 k-points) and 2.2 min (bands at 92 k-points) on 16 vCPUs (AMD EPYC).", "Together these used 2.3 vCPU-hours."]}}